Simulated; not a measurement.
{"formula": "VPd12Al3", "space_group": "P4/mmm", "property": "magnetic ground state among collinear orders", "method": {"name": "r²SCAN", "program": "dft", "known_error": "On metals of V to Ni other than oxides and halides in our tests, it told rightly whether a magnet has a net moment or is an antiferromagnet in 82 of 96, made strong magnets' net moments 14% too large on average, and gave moments to 13 of 22 that have no magnetic order. Its competing phases and elements may have used any of our builds. Put on one zero, their energies agreed within 0.13 meV per atom in nine of ten, but about one magnetic run in fifty ended in another state."}, "notes": ["The moments are spins alone, and a site's is that within a sphere whose radius is about 0.4 of its atom's shortest bond.", "Plain r²SCAN's moments in the antiferromagnetic metals that we tested were about right where the measured ones are large, but 1 to 2 μB too high where those are about 2 μB or less. Plain r²SCAN also gives moments, small or large, to many metals that have no magnetic order."], "caution": "Some of these results are doubtful; see the notes after them.", "values": {"magnetic_order": "antiferromagnetic", "kind_of_order_is_decided_in_this_method": true, "net_moment_μB_per_formula_unit": 0.0, "site_moments_μB": {"V": [1.45, -1.45]}, "list_of_orders": [{"order": "the ground state's order (spins opposed in all of the V–V pairs at 3.87 Å and none at 15.48 Å)", "energy_meV_per_magnetic_atom": -42}, {"order": "spins opposed in all of the V–V pairs at 3.87 Å and all at 15.48 Å", "energy_meV_per_magnetic_atom": -37}, {"order": "parallel spins (1.0 μB on V)", "energy_meV_per_magnetic_atom": 0}, {"order": "spins opposed in none of the V–V pairs at 3.87 Å and all at 15.48 Å", "energy_meV_per_magnetic_atom": 2.6}]}, "structure": {"cell": {"a": 3.869, "c": 15.497}, "sites": [["V", "1a", 0, 0, 0], ["Pd", "1c", 0.5, 0.5, 0], ["Pd", "1d", 0.5, 0.5, 0.5], ["Pd", "2h", 0.5, 0.5, 0.2486], ["Pd", "4i", 0, 0.5, 0.1236], ["Pd", "4i", 0, 0.5, 0.3746], ["Al", "1b", 0, 0, 0.5], ["Al", "2g", 0, 0, 0.254]], "relaxed_in": "r²SCAN", "starting_structure": "a calculated one from the Alexandria database"}, "ground_state": {"method": "r²SCAN", "program": "dft", "energy_above_hull_meV_per_atom": 25}, "notes_on_the_results": {"notes": ["By their coarse meshes of k-points, the list's energies can be several meV off.", "Spins are opposed in all of the V–V pairs at 3.87 Å and in none at 5.47 Å. The spins form alternating (110) layers, 2.7 Å apart.", "This is the lowest state found from eight collinear starts. The list's distances and energies, per V, are from rougher runs with fewer k-points, on the structure relaxed from parallel spins. With the two compared states relaxed and with the full k-points, this state lies 45 meV per V below parallel spins. The list leaves out further states, from +16.5 up."]}}